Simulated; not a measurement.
{"formula": "LaMg6Sn6", "space_group": "Immm", "property": "relaxed structure and formation energy", "method": {"name": "r²SCAN", "program": "dft", "known_error": "On alloys and other crystals with few anions or none in our tests, it missed measured formation enthalpies by 0.05 eV per atom and volumes by 1.5% on average. Its competing phases and elements may have used any of our builds. Put on one zero, their energies agreed within 0.13 meV per atom in nine of ten, but about one magnetic run in fifty ended in another state."}, "notes": ["A learned potential took the relaxation's first steps, and DFT finished it. No distortion of lower symmetry was looked for, except any that an order of spins or orbitals brings, so the crystal may be unstable against one.", "The values with spin–orbit coupling rest on a further run, with no atom moved. All the others leave it out.", "The hull is built from a list of measured and predicted phases of these elements, in the same method. Most of those were relaxed by a learned potential and then loosely by DFT, which in a few left the potential's cell as it was.", "The states at the Fermi level are averaged over about 0.1 eV.", "A label such as Mg1 counts that element's sites, in the structure's order.", "The formation energy is relative to double hcp La, hcp Mg and grey Sn.", "Our list of phases has no other structure of this formula, so none was compared.", "r²SCAN puts grey tin, the reference for Sn, about 0.1 eV per atom too far below white tin, the metal (against the real difference in Mehl et al., arXiv:2010.07168). So a metal's formation energy can be about 0.1 eV too high for each Sn atom, as our fit to measured intermetallics also finds, with a wide scatter. That changes its energy above the hull only where elemental Sn is a competing phase."], "values": {"formation_energy_eV_per_atom": -0.244, "energy_above_hull_meV_per_atom": 108, "cohesive_energy_eV_per_atom": 2.84, "band_gap_eV": 0.0, "states_at_fermi_level_per_eV_per_atom": 0.34, "unenhanced_sommerfeld_coefficient_mJ_per_K2_per_mol_of_atoms": 0.8, "density_g_per_cm3": 5.1, "volume_Å3_per_atom": 24.98, "magnetic_order": "none", "formation_energy_with_spin_orbit_eV_per_atom": -0.246, "band_gap_with_spin_orbit_eV": 0.0, "states_at_fermi_level_with_spin_orbit_per_eV_per_atom": 0.34, "dimensions_of_bonding": 3, "is_polar": false, "nearest_neighbours_Å": {"Sn–Sn": 2.86, "Mg–Sn": 2.89, "La–Sn": 3.24}, "neighbours": {"La": "8 Sn (2 at 3.24, 2 at 3.35 and 4 at 3.53 Å)", "Mg1": "6 Sn (2 at 2.93, 2 at 3.08 and 2 at 3.23 Å) and 4 Mg at 3.18 Å", "Mg2": "6 Sn (2 at 2.89, 2 at 3.06 and 2 at 3.29 Å) and 4 Mg (2 at 3.17 and 2 at 3.18 Å)", "Sn1": "1 Sn at 2.86 Å, 6 Mg (2 at 3.23 and 4 at 3.29 Å) and 1 La at 3.24 Å", "Sn2": "6 Mg (4 at 2.89 and 2 at 2.93 Å), 1 La at 3.35 Å and 2 Sn at 3.64 Å", "Sn3": "6 Mg (4 at 3.06 and 2 at 3.08 Å), 3 Sn (1 at 3.11 and 2 at 3.64 Å) and 2 La at 3.53 Å"}, "shortest_distances_of_other_pairs_Å": {"La–Mg": 3.93}, "lowest_mixture_of_other_formulas": [{"formula": "Mg2Sn", "space_group": "Fm-3m", "share_of_atoms": 0.692, "formation_energy_eV_per_atom": -0.26, "structure_is_from": "the Materials Project"}, {"formula": "La2Sn5", "space_group": "Cmmm", "share_of_atoms": 0.269, "formation_energy_eV_per_atom": -0.641, "structure_is_from": "the Materials Project"}, {"formula": "Sn", "share_of_atoms": 0.038}], "energy_above_that_mixture_meV_per_atom": 108}, "structure": {"cell": {"a": 6.343, "b": 9.353, "c": 10.949}, "sites": [["La", "2a", 0, 0, 0], ["Mg", "4h", 0, 0.216, 0.5], ["Mg", "8k", 0.25, 0.25, 0.25], ["Sn", "4g", 0, 0.3469, 0], ["Sn", "4i", 0, 0, 0.3057], ["Sn", "4j", 0.5, 0, 0.142]], "relaxed_in": "r²SCAN", "before_relaxation": {"source": "a calculated one from the Alexandria database", "space_group": "Immm", "cell": {"a": 6.329, "b": 9.469, "c": 10.943}, "sites": [["La", "2a", 0, 0, 0], ["Mg", "4h", 0, 0.2213, 0.5], ["Mg", "8k", 0.25, 0.25, 0.25], ["Sn", "4g", 0, 0.3471, 0], ["Sn", "4i", 0, 0, 0.3088], ["Sn", "4j", 0.5, 0, 0.1446]]}}, "notes_on_the_results": {"notes": ["No moments survive from a start with parallel spins."]}, "run_times": {"relaxation_and_ground_state": ["The learned potential PET-MAD, first guess at the structure, which DFT may not use (13 atoms): 9 s on 4 vCPUs (AMD EPYC).", "r²SCAN single point, 3 runs (13 atoms): from 14 s (96 k-points, light settings) to 27 s (96 k-points, spin-polarised, light settings) on 4 vCPUs (Intel Xeon), summing to 61 s.", "r²SCAN single point (13 atoms, 288 k-points): 6 s on 16 vCPUs (AMD EPYC).", "r²SCAN relaxation (13 atoms, 144 k-points, 5 steps): 15 s on 16 vCPUs (Intel Xeon).", "r²SCAN single point with band energies (13 atoms, 144 k-points, bands at 137 k-points): 25 s on 16 vCPUs (Intel Xeon).", "r²SCAN single point with density of states (13 atoms, 75 k-points, 600-point k-mesh for the density of states): 11 s on 16 vCPUs (Intel Xeon).", "r²SCAN+SOC single point with density of states (13 atoms, 75 k-points, 600-point k-mesh for the density of states): 21 s on 16 vCPUs (AMD EPYC).", "Together these used 25 vCPU-minutes."]}}